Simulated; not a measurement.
{"formula": "K2NaAcBr6", "space_group": "P2_1/c", "property": "electric field gradients and quadrupole couplings", "method": {"name": "r²SCAN+rVV10", "program": "dft", "known_error": "In our tests on 74 crystals, 83 quadrupole couplings of various elements lay typically 10% from the measured ones, and within 25% four times in five, though small ones can be far off."}, "notes": ["The gradients are for atoms at rest. Vzz is the tensor's principal value of largest size. A coupling is the size of eQVzz/h, for the isotope's tabulated quadrupole moment Q (Stone, IAEA, INDC(NDS)-0833, 2021). A site's number counts its element's sites in the structure's order.", "We haven't compared a gradient at Ac with measurement, so the known error doesn't cover it.", "The values leave out spin–orbit coupling.", "The remaining notes are on the crystal's structure and ground state.", "The gap of a halide in r²SCAN+rVV10 is typically 25 to 35% too narrow, by our tests.", "With spin–orbit coupling a gap in r²SCAN+rVV10 is usually too narrow, so it needn't be nearer the real one than the gap without."], "caution": "Some of these results are doubtful; see the notes after them.", "values": {"sites": {"K": {"Vzz_1e21_V_per_m2": -0.91, "asymmetry": 0.7, "isotope": "39K", "quadrupole_coupling_size_MHz": 1.32, "highest_NQR_line_MHz": 0.712}, "Na": {"Vzz_1e21_V_per_m2": 0.151, "asymmetry": 0.55, "isotope": "23Na", "quadrupole_coupling_size_MHz": 0.379, "highest_NQR_line_MHz": 0.199}, "Ac": {"Vzz_1e21_V_per_m2": -2.99, "asymmetry": 0.43}, "Br1": {"Vzz_1e21_V_per_m2": 4.55, "asymmetry": 0.49, "Vzz_axis": "at 22° to its shortest bond (to Na)", "isotope": "79Br", "quadrupole_coupling_size_MHz": 34.0, "highest_NQR_line_MHz": 17.7}, "Br2": {"Vzz_1e21_V_per_m2": 5.9, "asymmetry": 0.49, "Vzz_axis": "towards a neighbouring Ac", "isotope": "79Br", "quadrupole_coupling_size_MHz": 44.0, "highest_NQR_line_MHz": 22.9}, "Br3": {"Vzz_1e21_V_per_m2": 4.52, "asymmetry": 0.91, "Vzz_axis": "at 27° to its shortest bond (to Na)", "isotope": "79Br", "quadrupole_coupling_size_MHz": 33.8, "highest_NQR_line_MHz": 19.1}}}, "structure": {"cell": {"a": 7.571, "b": 8.243, "c": 13.193, "beta": 122.69}, "sites": [["K", "4e", 0.2061, 0.0917, 0.7435], ["Na", "2a", 0, 0, 0], ["Ac", "2d", 0.5, 0, 0.5], ["Br", "4e", 0.1126, 0.1912, 0.4373], ["Br", "4e", 0.2508, 0.6882, 0.4337], ["Br", "4e", 0.3767, 0.0444, 0.2424]], "relaxed_in": "r²SCAN+rVV10", "starting_structure": "a calculated one from the Alexandria database"}, "ground_state": {"method": "r²SCAN+rVV10", "program": "dft", "energy_above_hull_meV_per_atom": 56, "magnetic_order": "none"}, "notes_on_the_results": {"notes": ["By Löwdin's projections, Br1's p orbital along the axis of Vzz holds 1.81 electrons, and the two across it 1.87 each on average; Br2's p orbital along the axis of Vzz holds 1.80 electrons, and the two across it 1.88 each on average; Br3's p orbital along the axis of Vzz holds 1.80 electrons, and the two across it 1.87 each on average. These counts move charge from anions to cations, so they compare only between sites with like neighbours, and to about 0.03 electron. In our tests an imbalance of under 0.2 electron followed the gradient poorly.", "Where the asymmetry is near 1, Vzz's sign and axis say little."]}, "run_times": {"this_property": ["r²SCAN+rVV10 single point with electric field gradients (20 atoms, 60 k-points): 25 s on 16 vCPUs (Intel Xeon).", "r²SCAN+rVV10 single point (20 atoms, 60 k-points): 26 s on 16 vCPUs (Intel Xeon).", "Together these used 14 vCPU-minutes."]}}